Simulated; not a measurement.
{"formula": "Ag3HfF7", "space_group": "Cm", "property": "point defect", "of": {"defect": "F vacancy", "site": ["F", "4b", 0.364, 0.1878, 0.8619]}, "method": {"name": "r²SCAN supercell at one k-point, searched from several starting structures in PBEsol, corrected for its size, and set against HSE06's band edges", "program": "VASP 6.6.1, with our DFT code for the band edges and the permittivity, and pydefect 0.10.1 for the correction", "known_error": "Seven anion vacancies' levels were 0.6 eV from measured ones on average; formation energies were 0.5 eV off for Schottky and Frenkel pairs, nearly all in halides, and a like calculation of neutral oxygen vacancies was 0.8 eV off."}, "notes": ["Charges from +1 to −1 were calculated, in a supercell of 55 atoms whose images lie 9.6 Å apart. There, at one mean-value k-point, away from Γ, VASP relaxed ten defect structures with PBEsol, and then, with r²SCAN, the best at each charge that the defect held. A relaxation stops, often at its first step in the second functional, once it is predicted to gain under 4 meV more in the first or 8 meV in the second, and that gain is counted. One that runs out of steps may have up to 50 meV left. The size correction (after Kumagai and Oba) uses a static permittivity of 7 to 35 by axis. Of three sites it is on the one that is lowest at a charge of +1, by 0.01 and 0.24 eV in PBEsol. Its other charges were started only there, and on another site its levels may differ. Of the five sites that F has, only three were calculated.", "The remaining notes are on the crystal's structure and ground state.", "r²SCAN puts Cu's and Ag's filled d levels too high, so such a compound's gap is typically 1 to 2 eV too narrow, and can close."], "caution": "Some of these results are doubtful; see the notes after them.", "values": {"host_band_gap_eV": 3.49, "stable_charges": [1], "further_charges_may_be_stable": true, "transition_levels": [], "formation_energy_with_fermi_level_at_valence_band_top_eV": {"+1": -1.05}, "formation_energy_with_fermi_level_in_mid_gap_eV": 0.7, "growth_for_these_energies": {"favours_the_defect": "most", "chemical_potentials_from_elements_at_0_K_eV": {"F": -2.01}, "in_equilibrium_with": ["the phases into which the crystal would decompose, in its place", "solid AgF from our own calculations", "solid Ag₅F₄ from our own calculations"]}, "opposite_growth": {"chemical_potentials_from_elements_at_0_K_eV": {"F": -1.73}, "in_equilibrium_with": ["the phases into which the crystal would decompose, in its place", "solid AgF from our own calculations", "solid Ag₃F₄ (structure by analogy)"], "adds_to_formation_energy_eV": 0.28}}, "structure": {"cell": {"a": 7.723, "b": 7.587, "c": 6.26, "beta": 119.99}, "sites": [["Ag", "2a", 0, 0, 0], ["Ag", "4b", 0.0086, 0.2142, 0.6043], ["Hf", "2a", 0.5547, 0, 0.1056], ["F", "2a", 0.3402, 0, 0.2049], ["F", "2a", 0.6288, 0, 0.8291], ["F", "2a", 0.8664, 0, 0.2779], ["F", "4b", 0.1432, 0.2883, 0.3343], ["F", "4b", 0.364, 0.1878, 0.8619]], "relaxed_in": "r²SCAN", "starting_structure": "a calculated one from the Alexandria database"}, "ground_state": {"method": "r²SCAN", "program": "our DFT code", "energy_above_hull_meV_per_atom": 14, "magnetic_order": "none"}, "notes_on_the_results": {"notes": ["Aligned by the mean electrostatic potential, HSE06's valence-band top lies 1.05 eV below r²SCAN's, and its conduction-band bottom 0.47 eV above r²SCAN's, whose gap is 1.97 eV with the supercell's settings. These values leave out spin–orbit coupling, which narrows the ground state's gap by 0.09 eV. Unless it is said below, a deep level stays put while those edges move, so its depth changes by that edge's shift.", "At a charge of +1, one F atom nearby moves 2.0 Å, to lie between two empty sites, and then has 1 Hf at 1.98 Å and 1 Ag at 2.38 Å. At a charge of −1, one Ag atom nearby moves 1.1 Å towards the site, and then has 3 F at 2.60 to 2.83 Å and 4 Ag at 2.79 to 3.01 Å, while one other Ag atom moves 0.6 Å towards the site.", "These energies put the crystal 14 meV per atom above its competing phases of other formulas, which is within the functional's error, so it is taken as level with them, which narrows the chemical potentials' range or fixes them.", "At a charge of −1 at least one starting structure didn't settle, or rearranged the whole cell, and is left out.", "At a charge of −1, but for the move of the conduction-band bottom to HSE06's, electrons are bound hardly more deeply than in the perfect crystal, if at all, and may lie on the host. So that charge isn't counted. Whether a charge more negative than +1 is stable isn't known, since that turns on an energy that this method can't give.", "These numbers aren't settled, and are only for information. With the Fermi level at the valence-band top, the formation energy came out at 5.04 eV at a charge of −1. Counted from the valence-band top, the runs put the level (+1/−1) at 3.05 eV.", "F₂ is taken as no richer than at 1000 K and 1 bar, and all else is at 0 K. With the Fermi level less than 1.05 eV above the valence-band top its energy is below zero, so it would form until it had pushed the Fermi level back.", "Only the nearest neighbours are listed, so longer bonds may be left out. HSE06 often makes so wide a gap too narrow, by a few tenths of an eV or, in the widest, by over 2 eV, so levels may lie further from one edge or both than is given, and one just inside the true gap may be missed. The edges' error also passes into the formation energies of charged states, and of those with a shallow or localised carrier."]}, "run_times": {"this_property": ["Our DFT code, r²SCAN single point (11 atoms, 60 k-points): 12 s on 4 vCPUs (AMD EPYC).", "Our DFT code, HSE06 single point with band energies (11 atoms, 60 k-points, bands at 3 k-points): 76 s on 16 vCPUs (AMD EPYC).", "Our DFT code, r²SCAN single point with band energies (11 atoms, 128 k-points, bands at 4 k-points): 19 s on 4 vCPUs (AMD EPYC).", "Our DFT code, r²SCAN DFPT Γ-point phonons, permittivity and Born charges with their ground state (11 atoms, 100 k-points, further k-points of its own for the field's response): 63 s on 16 vCPUs (AMD EPYC).", "pydefect, finite-size charge corrections, 9 runs: 2 to 3 s each on 4 vCPUs (AMD EPYC), summing to 22 s.", "Its runs, timed or not, include those on the perfect crystal, and any on an element, but not those behind its hull of competing phases."]}}